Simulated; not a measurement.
{"formula": "MgMo2O7", "space_group": "P2_1", "property": "electric field gradients and quadrupole couplings", "method": {"name": "r²SCAN", "program": "dft", "known_error": "In our tests on 74 crystals, 83 quadrupole couplings of various elements lay typically 10% from the measured ones, and within 25% four times in five, though small ones can be far off."}, "notes": ["The gradients are for atoms at rest. Vzz is the tensor's principal value of largest size. A coupling is the size of eQVzz/h, for the isotope's tabulated quadrupole moment Q (Stone, IAEA, INDC(NDS)-0833, 2021). A site's number counts its element's sites in the structure's order.", "The remaining notes are on the crystal's structure and ground state.", "In a wide-gap oxide of Ti, V, Nb, Ta, Mo or W, the gap in r²SCAN is typically 0 to 15% below the measured edge of absorption, by our tests."], "caution": "Some of these results are doubtful; see the notes after them.", "structure": {"cell": {"a": 6.824, "b": 6.564, "c": 7.281, "beta": 102.82}, "sites": [["Mg", "2a", 0.03, 0, 0.1012], ["Mo", "2a", 0.0915, 0.4927, 0.3444], ["Mo", "2a", 0.4431, 0.4013, 0.7664], ["O", "2a", 0.0199, 0.3087, 0.1625], ["O", "2a", 0.0788, 0.7163, 0.2144], ["O", "2a", 0.0777, 1.0094, 0.5148], ["O", "2a", 0.2562, 0.4794, 0.8806], ["O", "2a", 0.3286, 0.0278, 0.1458], ["O", "2a", 0.342, 0.454, 0.5043], ["O", "2a", 0.4769, 0.1467, 0.7914]], "relaxed_in": "r²SCAN", "starting_structure": "a calculated one from the Alexandria database"}, "values": {"sites": {"Mg": {"Vzz_1e21_V_per_m2": 3.08, "asymmetry": 0.58, "Vzz_axis": "at 83° to its shortest bond (to O)", "isotope": "25Mg", "quadrupole_coupling_size_MHz": 14.8, "highest_NQR_line_MHz": 4.21}, "Mo1": {"Vzz_1e21_V_per_m2": -7.15, "asymmetry": 0.71, "isotope": "95Mo", "quadrupole_coupling_size_MHz": 3.81, "highest_NQR_line_MHz": 1.06}, "Mo2": {"Vzz_1e21_V_per_m2": 6.24, "asymmetry": 0.55, "isotope": "95Mo", "quadrupole_coupling_size_MHz": 3.32, "highest_NQR_line_MHz": 0.946}, "O1": {"Vzz_1e21_V_per_m2": -2.97, "asymmetry": 0.87, "isotope": "17O", "quadrupole_coupling_size_MHz": 1.84, "highest_NQR_line_MHz": 0.498}, "O2": {"Vzz_1e21_V_per_m2": -2.99, "asymmetry": 0.54, "isotope": "17O", "quadrupole_coupling_size_MHz": 1.85, "highest_NQR_line_MHz": 0.528}, "O3": {"Vzz_1e21_V_per_m2": 1.72, "asymmetry": 0.26, "isotope": "17O", "quadrupole_coupling_size_MHz": 1.06, "highest_NQR_line_MHz": 0.315}, "O4": {"Vzz_1e21_V_per_m2": -3.84, "asymmetry": 0.69, "isotope": "17O", "quadrupole_coupling_size_MHz": 2.37, "highest_NQR_line_MHz": 0.661}, "O5": {"Vzz_1e21_V_per_m2": -3.7, "asymmetry": 0.61, "isotope": "17O", "quadrupole_coupling_size_MHz": 2.29, "highest_NQR_line_MHz": 0.646}, "O6": {"Vzz_1e21_V_per_m2": 5.02, "asymmetry": 0.07, "isotope": "17O", "quadrupole_coupling_size_MHz": 3.11, "highest_NQR_line_MHz": 0.931}, "O7": {"Vzz_1e21_V_per_m2": 3.27, "asymmetry": 0.54, "isotope": "17O", "quadrupole_coupling_size_MHz": 2.03, "highest_NQR_line_MHz": 0.579}}}, "ground_state": {"method": "r²SCAN", "program": "dft", "energy_above_hull_meV_per_atom": 100, "magnetic_order": "none"}, "notes_on_the_results": {"notes": ["Where the asymmetry is near 1, Vzz's sign and axis say little.", "The remaining notes are on the crystal's structure and ground state.", "The crystal's relaxation moved far from the starting structure.", "Another structure of this formula, a measured one (COD 2106441) in space group P2_1/c, lies 94 meV per atom below the crystal."]}, "run_times": {"this_property": ["r²SCAN single point with electric field gradients (20 atoms, 120 k-points): 12 s on 16 vCPUs (AMD EPYC)."]}}